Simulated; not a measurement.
{"formula": "MgCd7O8", "space_group": "P3m1", "property": "point defect", "of": {"defect": "In on Cd's site", "site": ["Cd", "1b", "1/3", "2/3", 0.4919]}, "method": {"name": "HSE06 supercell at one k-point, with the atoms held where r²SCAN left them after a search in PBEsol, and corrected for its size", "program": "VASP 6.6.1, with our DFT code for the band gap and the permittivities, and pydefect 0.10.1 for the correction"}, "notes": ["Charges from +1 to −1 were calculated, in a supercell of 96 atoms whose images lie 11.2 Å apart. There, at one mean-value k-point, away from Γ, VASP relaxed twelve defect structures with PBEsol, and then, with r²SCAN, the best at each charge that the defect held. A relaxation stops, often at its first step in the second functional, once it is predicted to gain under 4 meV more in the first or 8 meV in the second, and that gain is counted. One that runs out of steps may have up to 50 meV left. The size correction (after Kumagai and Oba) uses a static permittivity of 9.7 to 11.0 by axis, from our DFT code's perturbation theory with r²SCAN. That functional gives this crystal a direct gap of only 0.51 eV, so the permittivity is a rough one, from a coarse k-mesh that avoids the points of high symmetry. Of three sites it is on the one that is lowest at a charge of +1, by 0.07 and 0.13 eV in PBEsol. Its other charges were started only there, and on another site its levels may differ.", "Only the nearest neighbours are listed, so longer bonds may be left out.", "A shallow level's depth isn't the hybrid's own, since the model takes its mass and permittivity from the study in r²SCAN.", "The remaining notes are on the crystal's structure and ground state.", "The gap of an oxide of Zn, Cd, In or tetravalent Sn in r²SCAN is often half the real one."], "caution": "Some of these results are doubtful; see the notes after them.", "values": {"host_band_gap_eV": 1.46, "stable_charges": [1, 0], "transition_levels": [{"charges": "+1/0", "above_valence_band_eV": 1.44, "below_conduction_band_eV": 0.02, "kind": "shallow donor"}]}, "structure": {"cell": {"a": 7.184, "c": 5.597}, "sites": [["Mg", "1a", 0, 0, 0], ["Cd", "1b", "1/3", "2/3", 0.4919], ["Cd", "3d", 0.5026, 0.4974, 0.9916], ["Cd", "3d", 0.8376, 0.1624, 0.498], ["O", "1a", 0, 0, 0.3512], ["O", "1b", "1/3", "2/3", 0.8873], ["O", "3d", 0.5019, 0.4981, 0.3877], ["O", "3d", 0.8464, 0.1536, 0.8947]], "relaxed_in": "r²SCAN", "starting_structure": "a calculated one, made by putting other elements into a structure from the Materials Project or the Crystallography Open Database and relaxing it with the learned potential PET-OMat"}, "ground_state": {"method": "r²SCAN", "program": "our DFT code", "energy_above_hull_meV_per_atom": 89, "magnetic_order": "none"}, "notes_on_the_results": {"notes": ["VASP then ran HSE06 on two of the defect's structures and on the perfect cell, with the atoms held. Those are the states that were stable in r²SCAN or might become so, and the hybrid hasn't tested any other charge. The valence-band top is the perfect cell's highest level, moved by r²SCAN's step from its k-point to the true top, and the gap of 1.5 eV is HSE06's by our DFT code.", "As the Fermi level rises through the gap, the defect's charge goes from +1 to 0. (+1/0) is shallow: no deeper state of its electron was found, and a hydrogen-like model with a calculated band mass of 0.15 free-electron masses binds it by roughly 0.02 eV. No negative state was found to be stable in the gap.", "Counting from the valence-band top, the study from r²SCAN's energies, in the same gap, has (+1/0) shallow, about 0.02 eV from the conduction-band bottom by a hydrogen-like model.", "At a charge of +1, it has 4 O at 2.07 Å, where Cd had 4 O at 2.18 to 2.21 Å.", "In HSE06 some of the charge is in a band at a charge of 0, so that state is left out.", "At a charge of −1 the extra electrons spread widely from each of the search's usual starting structures that settled in PBEsol, whose conduction band lies too low. So four distorted starting structures were relaxed again at a k-point where that band lies 0.93 eV higher. None gave a settled structure with those electrons localised in the gap. A DX centre isn't ruled out.", "These further numbers aren't settled. A state at a charge of 0 isn't counted, since some of the charge is in a band. If it is counted, then by HSE06's own states, at +1 and 0, (+1/0) lies 0.43 eV inside the conduction band. The energy of so spread an electron depends on the cell. At its one k-point, the perfect crystal's lowest empty level lies 0.68 eV above the conduction-band bottom, and the electron gains up to 0.09 eV by exchange with itself."], "on_the_method": {"known_error": "Twenty donors' levels were 0.13 eV from measured ones on average, but the eight deeper than 0.1 eV were 0.3 off and the worst 1.2."}}, "run_times": {"this_property": ["Our DFT code, r²SCAN single point (16 atoms, 48 k-points): 10 s on 4 vCPUs (Intel Xeon).", "Our DFT code, HSE06 single point (16 atoms, 80 k-points): 66 s on 16 vCPUs (AMD EPYC).", "Our DFT code, r²SCAN single point with band energies (16 atoms, 96 k-points, bands at 4 k-points): 20 s on 4 vCPUs (AMD EPYC).", "Our DFT code, r²SCAN DFPT permittivity and Born charges with their ground state (16 atoms, 36 k-points): 3.5 min on 16 vCPUs (AMD EPYC).", "Our DFT code, r²SCAN DFPT Γ-point phonons with their ground state (16 atoms, 36 k-points): 27 min on 16 vCPUs (AMD EPYC).", "pydefect, finite-size charge corrections, 12 runs: 2 to 3 s each on 4 vCPUs, summing to 34 s.", "Its runs, timed or not, include those on the perfect crystal, and the semilocal search for the defect's structures."]}}